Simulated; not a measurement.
{"formula": "Rb2SeS3", "space_group": "C2/c", "property": "refractive index and optical absorption", "method": {"name": "r²SCAN+rVV10 by independent particles, moved to HSE06's gap, without excitons, local fields, phonons or spin–orbit coupling", "program": "dft", "known_error": "In our tests on 54 crystals with direct gaps over 1.2 eV, it missed the refractive index measured below the gap by 3% on average, while Abbe numbers were about a quarter too high, and absorption near the edge was often only half the measured."}, "notes": ["Local fields, which are strong in a molecule or a molecular ion, would lower the index most along its bonds, and can halve the birefringence.", "The onsets share the error of HSE06's gap. In our tests on 150 semiconductors to which it gave 1 to 4 eV, HSE06 missed the measured gap by 0.3 eV on average, and was up to about 1 eV too narrow in ionic ones.", "Coordinates of k are in the reciprocal axes of the conventional cell.", "The remaining notes are on the crystal's structure and ground state.", "The gap in r²SCAN+rVV10 is typically 20 to 30% too narrow, by our tests."], "structure": {"cell": {"a": 11.374, "b": 6.278, "c": 10.906, "beta": 119.99}, "sites": [["Rb", "8f", 0.166, 0.157, 0.1141], ["Se", "4e", 0, 0.4533, 0.25], ["S", "4e", 0, 0.8032, 0.25], ["S", "8f", 0.176, 0.3306, 0.5106]], "relaxed_in": "r²SCAN+rVV10", "starting_structure": "a calculated one from the Alexandria database"}, "values": {"refractive_index_at_long_wavelengths": 2.5, "electronic_permittivity": 6.54, "refractive_index_at_589_nm": 2.34, "refractive_index_at_589_nm_by_polarisation": {"at 56° from c": 2.26, "at 26° from a": 2.03, "along b": 2.71}, "birefringence_at_long_wavelengths": 1.234, "birefringence_at_589_nm": 0.678, "abbe_number": null, "onset_of_direct_absorption_at_1_per_μm_eV": 1.84, "onset_above_band_gap_eV": 0.09, "onset_of_direct_absorption_at_10_per_μm_eV": 1.85, "direct_absorption_at_589_nm_per_μm": 29, "efficiency_of_an_ideal_solar_cell_0.5_μm_thick_by_direct_absorption_percent": 24.7}, "ground_state": {"method": "r²SCAN+rVV10", "program": "dft", "energy_above_hull_meV_per_atom": 54, "magnetic_order": "none"}, "notes_on_the_results": {"notes": ["Every transition is moved up by 0.44 eV, which makes the least direct gap 1.84 eV, as in HSE06. The band gap in HSE06 is 1.74 eV, and without phonons nothing is absorbed between the two.", "The transition across r²SCAN+rVV10's least direct gap, at a point near k = (0.65, 0.18, −0.61), is allowed: its Kane energy 2|p|²/m is 1.58 eV, as a mean over polarisations.", "Some polarisation reaches 1 per μm at 1.84 eV, and at 2.42 eV all of them do, a spread of 0.58 eV. The first polarisation lies at 55° from c and the last at 23° from a, 88° apart.", "Up to 9 eV, the mean ε₂, smoothed by 0.1 eV, has 5 peaks, of which the lowest in energy and the most prominent are 13 at 2.0 eV, 5.2 at 2.6 eV, 5.5 at 3.2 eV and 6.2 at 7.1 eV.", "Light of 589 nm lies above the direct gap, so the index there is the real part of a complex one, which we haven't tested and which can change fast with the wavelength. The mean index doesn't rise from 656 nm to 486, where it is 4.22 and 2.57, so it has no Abbe number.", "The mean indices, the absorption, its onsets and the efficiency are from n and k averaged over the three principal polarisations, whose permittivities are the eigenvalues of the complex tensor. The electronic permittivity is the mean of those eigenvalues in the static limit, and so needn't be the mean index squared. At 589 nm the three polarisations have indices of 2.03, 2.26 and 2.71, and coefficients 4πk/λ of 0.31, 84 and 2.7 per μm. The onsets that are given for single polarisations are for linear ones, which needn't be these. Where the polarisations differ much, a real film or powder can be far from their mean, depending on its grains' size and orientation. Strong transitions at lower photon energies push at least one polarisation's ε₁ near or below zero there. Local fields and those transitions' lifetimes would move and weaken that resonance, so the values at this wavelength are only rough.", "Sunlight (AM1.5G) offers 21.2 mA/cm² above the band gap of 1.74 eV, of which a film 500 nm thick on a mirror, with no reflection at its front, absorbs 18.6 by direct transitions. With only the radiative loss of a perfect absorber with that gap, a film's efficiency would be 24.7%."]}, "run_times": {"this_property": ["HSE06 single point with band energies (12 atoms, 60 k-points, bands at 4 k-points): 41 s on 16 vCPUs (Intel Xeon).", "r²SCAN+rVV10 single point with independent-particle optics (12 atoms, 60 k-points, 113 bands, k·p interpolation between the k-points): 97 s on 4 vCPUs (Intel Xeon).", "r²SCAN+rVV10 single point with independent-particle optics (12 atoms, 60 k-points, 1 k-point for the optics, 19 empty bands): 50 s on 4 vCPUs (Intel Xeon).", "Together these used 21 vCPU-minutes."]}}